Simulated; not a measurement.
{"formula": "Er2SiO4Se", "space_group": "Pbcm", "property": "phonon spectrum", "method": {"name": "harmonic phonons by finite displacements in r²SCAN", "program": "Our DFT code for the forces and phonopy 4.13 for the interpolation, with our own scripts for the force constants and sums", "known_error": "In our tests of r²SCAN on insulators without moments, the highest optical frequency at Γ, without any longitudinal shift, was typically 1.3% from the measured one (91 crystals) and the entropy at 298 K 1.2% (62), with nine in ten within about 6 and 4%, but one soft polar mode was 30% too low."}, "notes": ["The force constants are from frozen waves at 8 distinct wavevectors, on a superlattice that is at least 11 Å across.", "The LO–TO splitting is from Born charges and ε∞ found by perturbation theory in our DFT code with r²SCAN.", "The optical frequencies at Γ are without the shift of the longitudinal modes.", "The sums over the modes are given whether or not the crystal survives to each temperature, and leave out anharmonicity and thermal expansion.", "The sums also lack the part of the 4f electrons that are held in the core.", "An instability between the calculated wavevectors could be missed, as could a weak one to a uniform strain.", "The Debye temperature is that of a Debye spectrum with the same mean frequency, and can lie far from the usual one, which rests on the sound waves.", "The dispersion's lines are in the reciprocal axes of the conventional cell, and run from Γ up to the wave that doubles the primitive cell. A point with * is interpolated, which is least sure for the lowest branches, and can make a real mode imaginary. At ζ = 0 the longitudinal modes have their shift for that direction. Only the lowest and the highest modes are listed, and … stands for the rest.", "Wavevectors q are in the reciprocal axes of the conventional cell.", "Our tests of these vibrations against measurement had no crystal with a partly filled 4f shell in the core.", "The remaining notes are on the crystal's structure and ground state.", "Er is calculated as trivalent, with its 4f electrons held in the core, so their moment and levels are left out. Its PAW file is pslibrary's, regenerated with an added f projector that was set by agreement with VASP.", "The gap in r²SCAN is usually too narrow, but the 4f levels that are left out, above all Pr's and Tb's, can really lie inside a wide gap, and make the real one narrower still."], "values": {"has_imaginary_modes": false, "highest_frequency_cm-1": 1015, "optical_frequencies_at_gamma_cm-1": [50, 59, 66, 68, 70, 76, 87, 96, 98, 100, 104, 105, 107, 115, 117, 120, 121, 125, 126, 132, 133, 135, 138, 140, 145, 151, 160, 164, 166, 167, 177, 180, 183, 226, 236, 237, 240, 248, 250, 255, 257, 262, 270, 277, 279, 282, 282, 290, 302, 302, 326, 327, 329, 337, 358, 364, 364, 374, 384, 389, 403, 417, 443, 450, 454, 464, 470, 516, 522, 528, 538, 540, 552, 568, 572, 573, 595, 840, 841, 850, 855, 857, 858, 872, 883, 934, 938, 942, 946, 948, 951, 952, 983], "highest_longitudinal_frequency_at_gamma_cm-1": 1007, "frequencies_at_zone_boundary_cm-1": {"q = (0, 0, 1/2)": [41, 41, 42, 42, 62, 62, 68, 68, 86, 86, 95, 95, 97, 97, 101, 101, 112, 112, 127, 127, 131, 131, 135, 135, 136, 136, 144, 144, 164, 164, 164, 164, 179, 179, 179, 179, 232, 232, 244, 244, 252, 252, 257, 257, 273, 273, 284, 284, 288, 288, 295, 295, 316, 316, 326, 326, 345, 345, 364, 364, 380, 380, 397, 397, 443, 443, 459, 459, 461, 461, 527, 527, 530, 530, 554, 554, 570, 570, 586, 586, 848, 848, 852, 852, 869, 869, 870, 870, 943, 943, 945, 945, 949, 949, 977, 977], "q = (1/2, 0, 0)": [49, 51, 55, 65, 66, 74, 75, 76, 76, 82, 86, 86, 110, 112, 112, 119, 123, 127, 129, 129, 136, 136, 138, 143, 146, 147, 153, 157, 159, 162, 164, 169, 179, 180, 188, 211, 225, 228, 236, 237, 239, 244, 264, 265, 267, 270, 273, 276, 278, 293, 296, 310, 316, 319, 323, 337, 341, 359, 360, 364, 368, 386, 389, 395, 420, 429, 431, 447, 457, 482, 499, 524, 529, 534, 537, 568, 573, 593, 594, 604, 842, 844, 848, 854, 858, 862, 873, 875, 922, 934, 936, 941, 944, 959, 966, 1015], "q = (1/2, 0, 1/2)": [51, 51, 66, 66, 70, 70, 73, 73, 83, 83, 94, 94, 107, 107, 114, 114, 126, 126, 133, 133, 134, 134, 141, 141, 146, 146, 152, 152, 167, 167, 170, 170, 173, 173, 193, 193, 231, 231, 233, 233, 252, 252, 259, 259, 266, 266, 278, 278, 287, 287, 306, 306, 316, 316, 325, 325, 346, 346, 363, 363, 378, 378, 392, 392, 426, 426, 444, 444, 466, 466, 510, 510, 533, 533, 552, 552, 584, 584, 598, 598, 846, 846, 852, 852, 862, 862, 869, 869, 928, 928, 937, 937, 954, 954, 986, 986], "q = (0, 1/2, 0)": [55, 55, 68, 68, 74, 74, 88, 88, 98, 98, 98, 98, 100, 100, 104, 104, 111, 111, 114, 114, 125, 125, 129, 129, 136, 136, 141, 141, 147, 147, 168, 168, 175, 175, 180, 180, 237, 237, 248, 248, 252, 252, 268, 268, 272, 272, 278, 278, 287, 287, 296, 296, 320, 320, 327, 327, 328, 328, 358, 358, 376, 376, 383, 383, 440, 440, 463, 463, 490, 490, 517, 517, 523, 523, 550, 550, 571, 571, 586, 586, 845, 845, 853, 853, 855, 855, 897, 897, 931, 931, 942, 942, 953, 953, 977, 977], "q = (1/2, 1/2, 0)": [61, 61, 65, 65, 73, 73, 86, 86, 96, 96, 102, 102, 105, 105, 111, 111, 118, 118, 120, 120, 138, 138, 138, 138, 146, 146, 154, 154, 171, 171, 177, 177, 177, 177, 190, 190, 228, 228, 242, 242, 244, 244, 255, 255, 270, 270, 280, 280, 286, 286, 298, 298, 319, 319, 330, 330, 332, 332, 358, 358, 366, 366, 376, 376, 435, 435, 453, 453, 478, 478, 503, 503, 531, 531, 566, 566, 578, 578, 593, 593, 844, 844, 853, 853, 859, 859, 879, 879, 923, 923, 935, 935, 963, 963, 982, 982], "q = (0, 1/2, 1/2)": [62, 62, 62, 62, 79, 79, 79, 79, 94, 94, 94, 94, 100, 100, 100, 100, 121, 121, 121, 121, 133, 133, 133, 133, 137, 137, 137, 137, 154, 154, 154, 154, 178, 178, 178, 178, 248, 248, 248, 248, 257, 257, 257, 257, 273, 273, 273, 273, 291, 291, 291, 291, 324, 324, 324, 324, 340, 340, 340, 340, 382, 382, 382, 382, 451, 451, 451, 451, 504, 504, 504, 504, 538, 538, 538, 538, 579, 579, 579, 579, 849, 849, 849, 849, 875, 875, 875, 875, 938, 938, 938, 938, 966, 966, 966, 966], "q = (1/2, 1/2, 1/2)": [62, 62, 62, 62, 78, 78, 78, 78, 99, 99, 99, 99, 112, 112, 112, 112, 124, 124, 124, 124, 133, 133, 133, 133, 151, 151, 151, 151, 173, 173, 173, 173, 186, 186, 186, 186, 234, 234, 234, 234, 251, 251, 251, 251, 275, 275, 275, 275, 293, 293, 293, 293, 324, 324, 324, 324, 344, 344, 344, 344, 371, 371, 371, 371, 444, 444, 444, 444, 490, 490, 490, 490, 549, 549, 549, 549, 586, 586, 586, 586, 849, 849, 849, 849, 868, 868, 868, 868, 929, 929, 929, 929, 973, 973, 973, 973]}, "dispersion_cm-1": {"(ζ, 0, 0)": {"ζ = 0": [0, 0, 0, 50, 59, 66, 68, 70, 76, 87, 96, 98, 104, 105, 107, 108, 115, "…", 946, 948, 951, 983, 1007], "ζ = 1/4*": [35, 41, 52, 55, 63, 64, 69, 72, 75, 87, 98, 100, 106, 108, 108, "…", 945, 945, 958, 969, 1012], "ζ = 1/2": [49, 51, 55, 65, 66, 74, 75, 76, 76, 82, 86, 86, 110, 112, 112, "…", 941, 944, 959, 966, 1015]}, "(0, ζ, 0)": {"ζ = 0": [0, 0, 0, 50, 59, 66, 70, 75, 76, 87, 96, 100, 101, 105, 106, 107, 115, "…", 946, 948, 951, 952, 996], "ζ = 1/4*": [33, 38, 60, 65, 69, 71, 76, 78, 81, 92, 92, 99, 99, 105, 106, 106, "…", 943, 948, 953, 964, 988], "ζ = 1/2": [55, 55, 68, 68, 74, 74, 88, 88, 98, 98, 98, 98, 100, 100, 104, 104, 111, 111, 114, 114, 125, 125, 129, 129, 136, 136, 141, 141, 147, 147, "…", 897, 897, 931, 931, 942, 942, 953, 953, 977, 977]}, "(0, 0, ζ)": {"ζ = 0": [0, 0, 0, 57, 59, 66, 68, 70, 76, 87, 96, 98, 100, 104, 105, 107, 115, "…", 948, 951, 952, 968, 983], "ζ = 1/4*": [21, 22, 40, 54, 60, 63, 66, 71, 72, 91, 96, 97, 98, 102, 103, "…", 948, 948, 951, 972, 981], "ζ = 1/2": [41, 41, 42, 42, 62, 62, 68, 68, 85, 85, 95, 95, 97, 97, 101, 101, 112, 112, 127, 127, 131, 131, 135, 135, 136, 136, 144, 144, 164, 164, "…", 870, 870, 943, 943, 945, 945, 949, 949, 977, 977]}}, "density_of_states": {"bin_width_cm-1": 100, "percent_of_modes": [12, 25, 16, 13, 7, 10, 0, 0, 8, 8, 0]}, "mean_frequency_cm-1": 370, "mean_frequency_by_element_cm-1": {"Er": 122, "Si": 591, "O": 495, "Se": 144}, "debye_temperature_of_the_mean_frequency_K": 709, "widest_gap_cm-1": 236, "branch_groups": [{"branches": 36, "range_cm-1": [0, 211], "kinetic_energy_percent": {"Er": 63, "Se": 31}}, {"branches": 28, "range_cm-1": [221, 404], "kinetic_energy_percent": {"O": 79, "Si": 14}}, {"branches": 16, "range_cm-1": [417, 604], "kinetic_energy_percent": {"O": 84, "Si": 15}}, {"branches": 8, "range_cm-1": [840, 910], "kinetic_energy_percent": {"O": 80, "Si": 20}}, {"branches": 8, "range_cm-1": [922, 1015], "kinetic_energy_percent": {"O": 57, "Si": 43}}], "zero_point_energy_meV_per_atom": 68.8, "vibrational_free_energy_meV_per_atom": {"50 K": 68, "100 K": 66, "200 K": 55, "298 K": 36, "600 K": -59, "1000 K": -238}, "vibrational_entropy_J_per_K_mol_atoms": {"50 K": 2.1, "100 K": 6.7, "200 K": 15.3, "298 K": 22.1, "600 K": 36.8, "1000 K": 48.8}, "isochoric_heat_capacity_J_per_K_mol_atoms": {"50 K": 4.2, "100 K": 9.4, "200 K": 15.5, "298 K": 18.8, "600 K": 22.8, "1000 K": 24.1}, "isochoric_specific_heat_at_298_K_J_per_g_K": 0.297, "mean_on_site_force_constant_N_per_m": {"Er": 186, "Si": 731, "O": 287, "Se": 111}, "rms_displacement_along_one_axis_at_298_K_Å": {"Er": 0.072, "Si": 0.059, "O": 0.074, "Se": 0.083}, "rms_displacement_along_one_axis_at_0_K_Å": {"Er": 0.032, "Si": 0.039, "O": 0.053, "Se": 0.041}, "rms_displacement_by_axis_at_298_K_Å": {"Er": {"a": 0.069, "b": 0.067, "c": 0.08}, "Si": {"a": 0.056, "b": 0.06, "c": 0.06}, "O": {"a": 0.072, "b": 0.074, "c": 0.076}, "Se": {"a": 0.082, "b": 0.089, "c": 0.079}}}, "structure": {"cell": {"a": 5.948, "b": 6.859, "c": 10.692}, "sites": [["Er", "4c", 0.1079, 0.25, 0], ["Er", "4d", 0.368, 0.5272, 0.25], ["Si", "4c", 0.6126, 0.25, 0], ["O", "8e", 0.2229, 0.5674, 0.0317], ["O", "8e", 0.4446, 0.2414, 0.6212], ["Se", "4d", 0.0751, 0.871, 0.25]], "relaxed_in": "r²SCAN", "starting_structure": "a calculated one from the Materials Project"}, "ground_state": {"method": "r²SCAN", "program": "our DFT code", "energy_above_hull_meV_per_atom": 2, "magnetic_order_without_4f_moments": "none"}, "notes_on_the_results": {"notes": ["The zone's boundary is listed only where a wave doubles the cell. The softest mode there has 70% of its kinetic energy on Er, 15% on Se and 10% on O, and moves the atoms mostly along b. Er moves furthest."]}, "run_times": {"this_property": ["Our DFT code, r²SCAN single point, 119 runs: from 23 s (32 atoms, 64 k-points) to 1.8 min (64 atoms, 32 k-points) on 16 vCPUs, summing to 2.4 h.", "Our DFT code, r²SCAN DFPT permittivity and Born charges with their ground state (32 atoms, 24 k-points, 192-point k-mesh for the field's response in a reduced basis): 5.8 min on 16 vCPUs (AMD EPYC).", "phonopy, phonon spectrum and thermal properties from given force constants (32 atoms): 7 s on 4 vCPUs (AMD EPYC).", "phonopy, phonon density of states from given force constants (32 atoms): 2 s on 4 vCPUs (AMD EPYC).", "phonopy, phonon dispersion from given force constants (32 atoms): 2 s on 4 vCPUs (AMD EPYC).", "Together these used 40 vCPU-hours."]}}